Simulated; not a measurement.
{"step": "SiH2CH3* → CH3* + SiH2*", "face": "TaSi₂(10-12)", "about": "Part of a network of reactions for the thermal atomic layer deposition of TaSi2 on itself. The slab was cut from the crystal at rev-vdW-DF2's lattice (a = 4.800, c = 6.586 Å), and is 7.6 Å thick, with its lowest 52% of atoms held and Si outermost. In rev-vdW-DF2 it had the lowest surface energy of 24 endings of 6 low-index faces that aren't polar, each in its smallest cell, at chemical potentials midway between those of the film's equilibria with its two neighbouring solids. In rev-vdW-DF2's tests of this slab with Cl, CO and an adatom, a finer k-mesh than the energies' moved an energy of adsorption by up to 0.009 eV (0.6%), a wider cell (where the site was the same) by 0.01 eV (0.7%), and more held layers by 0.06 eV (3.8%), where the percentages are of those energies' mean size.", "method": "Plane-wave PAW DFT in our DFT code. rev-vdW-DF2 made the structures and vibrations, from starts that learned potentials proposed, and r²SCAN+rVV10, optB88-vdW and RPBE are single points on those structures. optB88-vdW is close kin to rev-vdW-DF2, so their agreement shows little, and RPBE has no dispersion, so it binds large fragments too weakly. A star marks what is adsorbed. Each fragment is alone in its cell on a clean face, where a film that grows is crowded and rough. Energies are electronic, with no zero-point energy unless they say so. The slab is Ta27Si60, with its lowest 45 atoms held, in a cell of 1.53 nm² by 25 Å, with a dipole correction. Its k-mesh is 2×2 shifted for structures and 3×3 shifted for energies, which are extrapolated from a Gaussian smearing of 0.2 eV. Each energy had a search for lower electronic states. rev-vdW-DF2's also tested for a magnet, and the other methods have spin only where it found one. Wavenumbers are with the slab held still, so by the reduced mass the stretch of a bond to one of its atoms is too low, by up to about half where that atom is much the lighter. Reactants and products are each at their lowest found, and apart, from runs that aren't among those timed here. Atoms count as bonded within 1.22 times the sum of their covalent radii plus 0.1 Å, and hollows of different stacking aren't told apart.", "search": "The learned potential PET-MAD began 18 scans and 40 guesses with the bonds half made, and refined the lowest, which it also tried at 24 other places. Another learned potential climbed from 32 copies of the lowest tops. DFT tried 4 of the lowest paths, and a lower one may exist. Moves between sites and conformers are taken to be faster than the step. One calculator jumped between all these structures, which is the likely cause of any warning on its trajectory's energy.", "known_errors": ["Against 15 barriers of small molecules on Ru, Rh, Ir and NiAl, derived from measurements (three are those of functionals that match molecular beams, one of them RPBE), the mean absolute error was 0.41 eV (46% of the mean size) in rev-vdW-DF2, 0.50 (55%) in r²SCAN+rVV10, 0.35 (39%) in optB88-vdW and 0.16 (18%) in RPBE. On average rev-vdW-DF2 put the 7 from the gas 0.56 eV (77%) too low, the 5 splittings on the surface 0.29 eV (31%) too low and the 3 recombinations 0.28 eV (22%) too high. In rev-vdW-DF2, 29 differences between them of over 0.2 eV (0.87 on average) were 58% off, and 86% had the right sign. So rev-vdW-DF2 missed our pass mark (0.2 eV and 25%, with differences under 50% off and 85% right in sign). RPBE met it. Trends between faces are barely tested. No measured case had a halogen, a precursor or a large ligand, or was on Mo or a silicide.", "A random 162 steps were searched again on PET-MAD alone, about three times as hard and from another seed. In rev-vdW-DF2 its top was over 0.1 eV lower (about 14% of a typical barrier) in 24, and that much higher in 11. Only 10 of the lower ones were converged saddles that lead to the products, and those were at most 0.5 eV lower.", "As a test of the program alone, VASP made r²SCAN+rVV10 single points on the same structures for 1099 steps of smaller fragments without spin. Its barriers differed from our DFT code's by a mean 0.004 eV (0.6% of their mean size), and by at most 0.03."], "outcome": "The top is a saddle that was converged on DFT's forces, with a negative curvature along its mode. DFT relaxations from its two sides gave the structures before and after it. Those could stop at 0.05 eV/Å, so either may be a shelf and no true minimum.", "top_above_the_reactants_eV": {"rev-vdW-DF2": 1.06, "r²SCAN+rVV10": 1.06, "optB88-vdW": 0.94, "RPBE": 0.96, "range": "0.12 eV, 12% of their mean size (0.12 eV without RPBE)"}, "reaction_energy_eV": {"rev-vdW-DF2": 0.0, "r²SCAN+rVV10": -0.08, "optB88-vdW": 0.0, "RPBE": 0.11, "range": "0.19 eV, of values near zero (0.08 eV without RPBE)", "signs": "differ, but only by RPBE's"}, "rates": {"about": "By transition-state theory, at kT/h over the highest in free energy of the top and the two sides, with no tunnelling, diffusion or count of equivalent paths. Where two fragments meet, a constant is per site, and is to be multiplied by both coverages. The adsorbate's atoms vibrate harmonically on a rigid slab, with imaginary modes and those under 50 cm⁻¹ raised to that, which understates the entropy of what is loosely bound.", "°C": [200, 300, 400], "forward": {"rev-vdW-DF2_zero_point_change_to_the_top_eV": 0.0, "rev-vdW-DF2_prefactor_over_the_top_at_300_°C_per_s": "9.8e+12", "log10_rate_constant_per_s": {"rev-vdW-DF2": [1.7, 3.7, 5.1], "r²SCAN+rVV10": [1.6, 3.7, 5.1], "optB88-vdW": [2.9, 4.7, 6.0], "RPBE": [2.7, 4.5, 5.8], "range": [1.3, 1.0, 0.9], "range_without_RPBE": [1.3, 1.0, 0.9]}}, "backward": {"rev-vdW-DF2_zero_point_change_to_the_top_eV": 0.03, "rev-vdW-DF2_prefactor_over_the_top_at_300_°C_per_s": "2.2e+13", "log10_rate_constant_per_s": {"rev-vdW-DF2": [1.7, 3.8, 5.2], "r²SCAN+rVV10": [0.9, 3.1, 4.6], "optB88-vdW": [3.0, 4.8, 6.1], "RPBE": [3.9, 5.6, 6.7], "range": [3.0, 2.5, 2.1], "range_without_RPBE": [2.1, 1.7, 1.5]}}}, "in_rev-vdW-DF2": {"apart": {"SiH2CH3*": "Si to 2 Si and 2 Ta; H to 1 Ta (×2)", "CH3*": "C to 1 Si and 1 Ta; H to 1 Ta", "SiH2*": "Si to 2 Si and 2 Ta; H to 1 Ta"}, "along_the_path": {"before": {"eV_against_the_top_on_the_structures_mesh": -0.81, "parting_C1–Si5_Å": 1.87, "bonded": "Si to 1 Si and 1 Ta; H to 1 Ta"}, "top": {"eV_against_the_top_on_the_structures_mesh": 0.0, "parting_C1–Si5_Å": 2.16, "bonded": "C to 1 Si; Si to 1 Si and 1 Ta"}, "after": {"eV_against_the_top_on_the_structures_mesh": -0.54, "parting_C1–Si5_Å": 3.14, "bonded": "C to 1 Si; Si to 2 Si and 1 Ta"}}, "at_the_top": {"bonds_to_the_slab_Å": {"C1–Si(s)": [2.24], "Si5–Si(s)": [2.45], "Si5–Ta(s)": [2.63]}, "own_bonds_Å": {"C1–H2": 1.1, "C1–H3": 1.1, "C1–H4": 1.1, "C1–Si5": 2.16, "Si5–H6": 1.5, "Si5–H7": 1.5}, "bader_charge_e": -0.28, "bader_charges_e": {"C1": -0.7, "H2": 0.06, "H3": 0.04, "H4": 0.05, "Si5": 1.53, "H6": -0.62, "H7": -0.65}, "work_function_eV": {"clean": 4.94, "with_it": 4.58}, "d_band_centre_of_the_bonded_atoms_when_clean_eV": 0.62, "largest_move_of_a_slab_atom_Å": 0.19, "wavenumbers_cm-1": "179i 81 115 160 185 307 371 429 611 651 753 773 885 1190 1372 1390 2096 2113 2932 2985 3044", "structure_Å": "C1 0.00 0.00 2.13; H2 0.36 0.52 3.03; H3 -0.82 -0.67 2.42; H4 0.87 -0.58 1.79; Si5 -0.74 1.96 1.59; H6 -1.62 1.97 2.81; H7 0.53 2.69 1.92; Si(s) -0.36 0.20 -0.07; Ta(s) -1.89 2.21 -0.77"}}, "run_times": ["a search for a fragment's poses with the learned potential PET-MAD (94 atoms): 200 s on 16 vCPUs (AMD EPYC).", "a search for a step's saddles with the learned potential PET-MAD (94 atoms): 1,976 s on 16 vCPUs (Intel Xeon).", "rev-vdW-DF2 search for a saddle and its ends in our DFT code, with the learned potential PET-MAD choosing the steps, 2 runs (94 atoms): 1,605 to 2,671 s each on 16 vCPUs (AMD EPYC, Intel Xeon).", "rev-vdW-DF2 relaxation of a slab in our DFT code (87 atoms): 36 s on 16 vCPUs (AMD EPYC).", "rev-vdW-DF2 single point on a slab in our DFT code, with a search for lower electronic states, 3 runs (87 to 94 atoms): 24 to 328 s each on 16 vCPUs (AMD EPYC).", "r²SCAN+rVV10 single point on a slab in our DFT code, with a search for lower electronic states, 2 runs (87 to 94 atoms): 135 to 198 s each on 16 vCPUs (AMD EPYC).", "optB88-vdW single point on a slab in our DFT code, with a search for lower electronic states, 2 runs (87 to 94 atoms): 43 to 76 s each on 16 vCPUs (AMD EPYC).", "RPBE single point on a slab in our DFT code, with a search for lower electronic states, 2 runs (87 to 94 atoms): 48 to 123 s each on 16 vCPUs (AMD EPYC, Intel Xeon).", "searches for saddles and their ends with a learned potential, and not DFT (94 atoms): 8 s on one shared H100.", "rev-vdW-DF2 force constants of an adsorbate by finite differences in our DFT code, 2 runs (94 atoms): 487 to 1,305 s each on 16 vCPUs (AMD EPYC, Intel Xeon)."]}